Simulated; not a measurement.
{"formula": "Sc4Ga5Si2", "space_group": "P2/m", "property": "electric field gradients and quadrupole couplings", "method": {"name": "r²SCAN", "program": "dft", "known_error": "In our tests on 74 crystals, 83 quadrupole couplings of various elements lay typically 10% from the measured ones, and within 25% four times in five, though small ones can be far off."}, "notes": ["The gradients are for atoms at rest. Vzz is the tensor's principal value of largest size. A coupling is the size of eQVzz/h, for the isotope's tabulated quadrupole moment Q (Stone, IAEA, INDC(NDS)-0833, 2021). A site's number counts its element's sites in the structure's order."], "caution": "Some of these results are doubtful; see the notes after them.", "values": {"sites": {"Sc1": {"Vzz_1e21_V_per_m2": 0.84, "asymmetry": 0.13, "isotope": "45Sc", "quadrupole_coupling_size_MHz": 4.45, "highest_NQR_line_MHz": 0.951}, "Sc2": {"Vzz_1e21_V_per_m2": -0.65, "asymmetry": 0.77, "isotope": "45Sc", "quadrupole_coupling_size_MHz": 3.48, "highest_NQR_line_MHz": 0.698}, "Ga1": {"Vzz_1e21_V_per_m2": 8.09, "asymmetry": 0.27, "Vzz_axis": "at 39° to its shortest bond (to Ga)", "isotope": "69Ga", "quadrupole_coupling_size_MHz": 33.4, "highest_NQR_line_MHz": 16.9}, "Ga2": {"Vzz_1e21_V_per_m2": 4.76, "asymmetry": 0.51, "Vzz_axis": "at 57° to its shortest bond (to Si)", "isotope": "69Ga", "quadrupole_coupling_size_MHz": 19.7, "highest_NQR_line_MHz": 10.3}, "Ga3": {"Vzz_1e21_V_per_m2": 4.66, "asymmetry": 0.66, "Vzz_axis": "at 69° to its shortest bond (to Si)", "isotope": "69Ga", "quadrupole_coupling_size_MHz": 19.3, "highest_NQR_line_MHz": 10.3}, "Si": {"Vzz_1e21_V_per_m2": -2.1, "asymmetry": 0.52}}}, "structure": {"cell": {"a": 6.627, "b": 3.909, "c": 7.74, "beta": 92.57}, "sites": [["Sc", "2m", 0.2617, 0, 0.5948], ["Sc", "2m", 0.2844, 0, 0.1353], ["Ga", "1b", 0, 0.5, 0], ["Ga", "2n", 0.0456, 0.5, 0.3384], ["Ga", "2n", 0.3637, 0.5, 0.8744], ["Si", "2n", 0.4163, 0.5, 0.3673]], "relaxed_in": "r²SCAN", "starting_structure": "a calculated one from the Alexandria database"}, "ground_state": {"method": "r²SCAN", "program": "dft", "energy_above_hull_meV_per_atom": 70, "magnetic_order": "none"}, "notes_on_the_results": {"notes": ["By Löwdin's projections, Ga1's p orbital along the axis of Vzz holds 0.62 electrons, and the two across it 0.84 each on average; Ga2's p orbital along the axis of Vzz holds 0.70 electrons, and the two across it 0.85 each on average; Ga3's p orbital along the axis of Vzz holds 0.72 electrons, and the two across it 0.86 each on average. These counts move charge from anions to cations, so they compare only between sites with like neighbours, and to about 0.03 electron. In our tests such counts followed large changes of a gradient, but not always those of about 10%.", "At Sc1, Sc2 and Si, a coarser mesh of k-points may change the gradient by up to a quarter, or by 0.04 × 10²¹ V/m² where it is small."]}, "run_times": {"this_property": ["r²SCAN single point with electric field gradients, 2 runs (11 atoms): 13 s (420 k-points) and 27 s (924 k-points) on 16 vCPUs (AMD EPYC).", "r²SCAN single point (11 atoms, 420 k-points): 16 s on 16 vCPUs (AMD EPYC).", "Together these used 15 vCPU-minutes."]}}